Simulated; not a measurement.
{"formula": "KCoF3", "space_group": "Pm-3m", "property": "relaxed structure and ground state", "method": {"name": "LDA", "program": "dft", "in_general": "The crystal is relaxed with density functional theory in a plane-wave PAW code, using LDA, the local density approximation, with spin. DFT starts from a learned potential's guess (PET-MAD or PET-OMat) where that lies near the starting structure, and from the starting structure too where the guess goes far. A few collinear magnetic orders are tried wherever a moment survives, and the relaxation keeps the starting symmetry unless such an order lowers it. All this is at 0 K, for perfectly ordered crystals, without zero-point energy, spin–orbit coupling, a Hubbard U or long-range dispersion forces.", "caveats": ["The ground state's runs didn't search the filling of the open d or f shell, so a state of lower energy, perhaps with a gap, may have been missed.", "Its PAW files were made for PBE, and in tests two programs' LDA formation energies typically differed by 0.01 eV per atom, and by 0.02 in oxides."]}, "structure": {"cell": {"a": 3.942}, "sites": [["K", "1a", 0, 0, 0], ["Co", "1b", 0.5, 0.5, 0.5], ["F", "3c", 0, 0.5, 0.5]], "relaxed_in": "LDA", "starting_structure": "a measured one from the Crystallography Open Database", "before_relaxation": {"space_group": "Pm-3m", "cell": {"a": 4.071}, "sites": [["K", "1a", 0, 0, 0], ["Co", "1b", 0.5, 0.5, 0.5], ["F", "3c", 0, 0.5, 0.5]]}}, "values": {"volume_Å3_per_atom": 12.25, "density_g_per_cm3": 4.2, "formation_energy_eV_per_atom": -2.316, "band_gap_eV": 0.0, "magnetic_order": "antiferromagnetic", "net_spin_moment_μB_per_formula_unit": 0.0, "largest_atomic_spin_moment_μB": 2.37}, "measured": ["Measured at an unlisted temperature: a = 4.071 Å (Knox, Acta Crystallographica 14, 583, 1961; COD 2310428). The relaxed volume is 9.2% smaller."], "notes_on_the_results": {"notes": ["Relaxed KCoF₃: space group Pm-3m, 5 atoms in the primitive cell, 12.25 Å³ per atom, 4.20 g/cm³", "Neighbours: K has 12 F at 2.79 Å [KF₁₂ cuboctahedron]. Co has 6 F at 1.97 Å [CoF₆ octahedron]. F has 2 Co at 1.97 Å (180° apart) and 4 K at 2.79 Å. The shortest K–Co distance is 3.41 Å, K–K 3.94 Å and Co–Co 3.94 Å.", "Formation energy: −2.316 eV per atom, from bcc K (space group Im-3m), ferromagnetic hcp Co (space group P6_3/mmc) and F₂ molecules.", "Magnetism: antiferromagnetic, with no net moment. Spins are opposed in 2/3 of the Co–Co pairs at 3.94 Å and in 2/3 at 5.57 Å. The spins form alternating (110) layers, 2.8 Å apart. The pairs that F bridges at over 140° are Co–F–Co at 3.94 Å (180°), 2/3 opposed. The moments within atomic spheres, whose radii are about 0.4 of each atom's shortest bond and so grow with it, are Co ±2.37; F ±0.11 and 0.00 μB.", "This is the lowest state found from 14 collinear starts. On the structure relaxed from parallel spins, rougher runs with fewer k-points give the states these energies in meV per Co, by the share of Co–Co pairs that are opposed: this order (2/3 at 3.95 Å), −68; 1/3 at 3.95 Å, −51; all at 3.95 Å, −28; parallel, 0. With each relaxed and with the full k-points, this state lies 81 meV per Co below parallel spins. The list leaves out the state without moments, which lies at +465.", "The Co ions lie on a symmetry axis with their d level partly filled. Uniform strains that split it led to no clearly lower state, but only parallel spins, which gained nothing by it, were started from a Jahn–Teller distortion that alternates from ion to ion. So LDA could have missed a gap that needs such a distortion, or an order of the orbitals or charges.", "This order strains the crystal by up to 1.9%, which is averaged out in the structure above. Before that averaging, Co has 6 F (2 at 1.93 and 4 at 1.99 Å).", "Band gap (LDA): none, so it is a metal. The density of states at the Fermi level, averaged over about 0.1 eV, is 1.38 per eV per atom."]}, "run_times": {"this_calculation": ["LDA single point, 24 runs: from 1 s (5 atoms, 500 k-points, light settings) to 25 s (10 atoms, 700 k-points, spin-polarised) on 4 vCPUs (AMD EPYC), summing to 1.9 min.", "LDA relaxation (5 atoms, 9×9×9 k-mesh, spin-polarised, 5 steps): 9 s on 4 vCPUs (AMD EPYC).", "LDA relaxation, 2 runs (10 atoms, 300 k-points, spin-polarised): 23 s (8 steps) and 28 s (6 steps) on 16 vCPUs (AMD EPYC).", "LDA single point with band energies (10 atoms, 700 k-points, bands at 194 k-points, spin-polarised): 12 s on 16 vCPUs (AMD EPYC).", "Together these used 25 vCPU-minutes."]}}